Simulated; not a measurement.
{"formula": "HfZn5", "space_group": "P-62m", "property": "electric field gradients and quadrupole couplings", "method": {"name": "r²SCAN", "program": "dft", "known_error": "In our tests on 74 crystals, 83 quadrupole couplings of various elements lay typically 10% from the measured ones, and within 25% four times in five, though small ones can be far off."}, "notes": ["The gradients are for atoms at rest. Vzz is the tensor's principal value of largest size. A coupling is the size of eQVzz/h, for the isotope's tabulated quadrupole moment Q (Stone, IAEA, INDC(NDS)-0833, 2021). A site's number counts its element's sites in the structure's order.", "Spin–orbit coupling is left out, which can move the gradients at and beside Hf. In our tests it moved some heavy elements' by next to nothing, and Bi's in Bi₂Se₃ by over half."], "caution": "Some of these results are doubtful; see the notes after them.", "values": {"sites": {"Hf": {"Vzz_1e21_V_per_m2": 10.3, "asymmetry": 0.0, "isotope": "177Hf", "quadrupole_coupling_size_MHz": 838, "highest_NQR_line_MHz": 180}, "Zn1": {"Vzz_1e21_V_per_m2": -1.46, "asymmetry": 0.0, "Vzz_axis": "along c", "isotope": "67Zn", "quadrupole_coupling_size_MHz": 4.3, "highest_NQR_line_MHz": 1.29}, "Zn2": {"Vzz_1e21_V_per_m2": 0.67, "asymmetry": 0.48, "Vzz_axis": "along c", "isotope": "67Zn", "quadrupole_coupling_size_MHz": 1.98, "highest_NQR_line_MHz": 0.571}}}, "structure": {"cell": {"a": 5.078, "c": 4.076}, "sites": [["Hf", "1a", 0, 0, 0], ["Zn", "2c", "1/3", "2/3", 0], ["Zn", "3g", 0.4706, 0, 0.5]], "relaxed_in": "r²SCAN", "starting_structure": "a calculated one from the Alexandria database"}, "ground_state": {"method": "r²SCAN", "program": "dft", "energy_above_hull_meV_per_atom": 87, "magnetic_order": "none"}, "notes_on_the_results": {"notes": ["At Zn2, a coarser mesh of k-points changes the gradient by 5%.", "At Hf, a coarser mesh of k-points may change the gradient by up to a quarter, or by 0.04 × 10²¹ V/m² where it is small.", "The remaining notes are on the crystal's structure and ground state.", "Another structure of this formula, one from Alexandria in space group Cmmm, lies 36 meV per atom below the crystal."]}, "run_times": {"this_property": ["r²SCAN single point with electric field gradients, 2 runs (6 atoms): 48 s (5,120 k-points) and 57 s (2,704 k-points) on 4 vCPUs (Intel Xeon)."]}}